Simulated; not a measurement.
{"formula": "AsTeBr", "space_group": "P3m1", "property": "refractive index and optical absorption", "method": {"name": "r²SCAN+rVV10 by independent particles, moved to HSE06's gap, without excitons, local fields, phonons or spin–orbit coupling", "program": "dft", "known_error": "In our tests on 54 crystals with direct gaps over 1.2 eV, it missed the refractive index measured below the gap by 3% on average, while Abbe numbers were about a quarter too high, and absorption near the edge was often only half the measured."}, "notes": ["Local fields would lower the index and the absorption most for light polarised perpendicular to its layers. In our tests on four layered semiconductors, that index less the one within the layers was 0.2 to 0.6 too high, so a large birefringence may be half the real one, and a small one many times too small or of the wrong sign. If p, d or f levels of Te form a band edge, spin–orbit coupling mixes them, which can brighten a weak or forbidden transition, though not one that parity forbids, and can shrink the spread between polarisations.", "The onsets share the error of HSE06's gap. In our tests on 150 semiconductors to which it gave 1 to 4 eV, HSE06 missed the measured gap by 0.3 eV on average, and was up to about 1 eV too narrow in ionic ones.", "The remaining notes are on the crystal's structure and ground state.", "The gap in r²SCAN+rVV10 is typically 20 to 30% too narrow, by our tests.", "With spin–orbit coupling a gap in r²SCAN+rVV10 is usually too narrow, so it needn't be nearer the real one than the gap without."], "caution": "Some of these results are doubtful; see the notes after them.", "structure": {"cell": {"a": 3.939, "c": 6.406}, "sites": [["As", "1a", 0, 0, 0], ["Te", "1b", "1/3", "2/3", 0.2464], ["Br", "1c", "2/3", "1/3", 0.7203]], "relaxed_in": "r²SCAN+rVV10", "starting_structure": "a calculated one from the Open Quantum Materials Database"}, "values": {"refractive_index_at_long_wavelengths": 3.64, "electronic_permittivity": 13.3, "refractive_index_at_589_nm": 4.76, "refractive_index_at_589_nm_by_polarisation": {"across c": 5.16, "along c": 3.86}, "birefringence_at_long_wavelengths": 0.409, "birefringence_at_589_nm": 1.292, "abbe_number": null, "onset_of_direct_absorption_at_1_per_μm_eV": 1.56, "onset_above_band_gap_eV": 0.12, "onset_of_direct_absorption_at_10_per_μm_eV": 1.91, "direct_absorption_at_589_nm_per_μm": 15, "efficiency_of_an_ideal_solar_cell_0.5_μm_thick_by_direct_absorption_percent": 28.2}, "ground_state": {"method": "r²SCAN+rVV10", "program": "dft", "energy_above_hull_meV_per_atom": 0, "magnetic_order": "none"}, "notes_on_the_results": {"notes": ["Every transition is moved up by 0.32 eV, which makes the least direct gap 1.49 eV, as in HSE06. The band gap in HSE06 is 1.44 eV, and without phonons nothing is absorbed between the two.", "The transition across r²SCAN+rVV10's least direct gap, at A, is weak: its Kane energy 2|p|²/m is 0.92 eV, as a mean over polarisations (0.00 across c and 2.8 along c). The first transition at that point whose mean Kane energy is 1 eV or more lies 0.61 eV higher.", "Some polarisation reaches 1 per μm at 1.51 eV, and at 1.59 eV all of them do, a spread of 0.09 eV. By axis, it is first reached at 1.59 eV across c and 1.51 eV along c.", "Up to 8 eV, the mean ε₂, smoothed by 0.1 eV, has a peak of 25 at 3.5 eV.", "Light of 589 nm lies above the direct gap, so the index there is the real part of a complex one, which we haven't tested and which can change fast with the wavelength. The mean index rises by 0.0293 from 656 to 486 nm, for an Abbe number of 128.4, which doesn't count, since the crystal absorbs at or near those wavelengths.", "Sunlight (AM1.5G) offers 31.3 mA/cm² above the band gap of 1.44 eV, of which a film 500 nm thick on a mirror, with no reflection at its front, absorbs 26.9 by direct transitions. With only the radiative loss of a perfect absorber with that gap, a film's efficiency would be 28.2%.", "Spin–orbit coupling, which is left out, narrows the least direct gap by 0.20 eV, and may move the onsets by as much."]}, "run_times": {"this_property": ["HSE06 single point with band energies (3 atoms, 240 k-points, bands at 5 k-points): 15 s on 16 vCPUs (AMD EPYC).", "r²SCAN+rVV10 single point with independent-particle optics (3 atoms, 240 k-points, 36 bands, k·p interpolation between the k-points): 24 s on 4 vCPUs (Intel Xeon).", "r²SCAN+rVV10 single point with independent-particle optics (3 atoms, 240 k-points, 1 k-point for the optics, 6 empty bands): 11 s on 4 vCPUs (Intel Xeon).", "Together these used 6.3 vCPU-minutes."]}}